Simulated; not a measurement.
{"formula": "KCe2Se3", "space_group": "P6_3/mmc", "property": "magnetic ground state among collinear orders", "method": {"name": "r²SCAN+rVV10", "program": "dft", "known_error": "On compounds of Ce, Yb and the actinides in our tests, it told rightly whether a magnet has a net moment or is an antiferromagnet in 29 of 41, and gave moments to 30 of 43 that have no magnetic order. Its competing phases and elements may have used any of our builds. Put on one zero, their energies agreed within 0.13 meV per atom in nine of ten, but about one magnetic run in fifty ended in another state."}, "notes": ["The moments are spins alone, and a site's is that within a sphere whose radius is about 0.4 of its atom's shortest bond.", "r²SCAN leaves the 4f electron of trivalent Ce at the Fermi level, which can make an insulator a metal. A partly filled 4f shell has several states in r²SCAN, and a calculation can end in one that is up to 0.1 eV per atom above the lowest.", "r²SCAN+rVV10 can give a metal moments that are too large, or that the real one lacks, and can choose the wrong order.", "The moment on Ce is the spin alone, without the orbital moment, which opposes the spin and is usually larger."], "caution": "Some of these results are doubtful; see the notes after them.", "values": {"magnetic_order": "antiferromagnetic", "kind_of_order_is_decided_in_this_method": false, "net_moment_μB_per_formula_unit": 0.0, "site_moments_μB": {"Ce": [1.06, -1.06]}, "list_of_orders_from_another_structure_or_filling": [{"order": "the ground state's order (spins opposed in 2/3 of the Ce–Ce pairs at 4.27 Å, 2/3 at 4.32 Å, none at 6.07 Å and none at 7.65 Å)", "energy_meV_per_magnetic_atom": -193}, {"order": "spins opposed in 2/3 of the Ce–Ce pairs at 4.27 Å, 2/3 at 4.32 Å, none at 6.07 Å and all at 7.65 Å", "energy_meV_per_magnetic_atom": -193}, {"order": "spins opposed in 2/3 of the Ce–Ce pairs at 4.27 Å, 1/3 at 4.32 Å, all at 6.07 Å and none at 7.65 Å", "energy_meV_per_magnetic_atom": -185}, {"order": "spins opposed in 2/3 of the Ce–Ce pairs at 4.27 Å, 1/3 at 4.32 Å, all at 6.07 Å and all at 7.65 Å", "energy_meV_per_magnetic_atom": -185}, {"order": "parallel spins", "energy_meV_per_magnetic_atom": 0}]}, "structure": {"cell": {"a": 4.292, "c": 22.348}, "sites": [["K", "2b", 0, 0, 0.25], ["Ce", "4f", "1/3", "2/3", 0.0791], ["Se", "2a", 0, 0, 0], ["Se", "4f", "1/3", "2/3", 0.6522]], "relaxed_in": "r²SCAN+rVV10", "starting_structure": "a calculated one from the Alexandria database"}, "ground_state": {"method": "r²SCAN+rVV10", "program": "dft", "energy_above_hull_meV_per_atom": 18}, "notes_on_the_results": {"notes": ["By their coarse meshes of k-points, the list's energies can be several meV off.", "The magnetic order is undecided, since the states that were compared may fill their orbitals differently. The values are for the one that ends lowest. Spins are opposed in 2/3 of the Ce–Ce pairs at 4.29 Å and in 2/3 at 4.32 Å. The spins form alternating (110) layers, 2.1 Å apart. The pairs that Se bridges at over 140° are Ce–Se–Ce at 6.09 Å (180°), all parallel.", "This is the lowest state found from 14 collinear starts. The list's distances and energies, per Ce, are from rougher runs with fewer k-points, on the structure to which parallel spins first relaxed. With the two compared states relaxed and with the full k-points, this state lies 73 meV per Ce below parallel spins. The list leaves out further states, from −96 up.", "In our runs on such 4f spins, the parallel order and the best opposed one mostly lie within a few meV, so a difference this large probably comes from another filling of the 4f orbitals. So the order is in doubt.", "Parallel spins gain 123 meV per Ce on leaving the crystal's symmetry, under which the electrons share a degenerate level's orbitals equally. That comes from filling some of those orbitals rather than others, together with the distortion, and mostly from the filling if the atoms hardly move. The comparison of the orders allows for it.", "Spin–orbit coupling, which the search of orders leaves out, splits an f shell's levels by itself, so the real crystal may gain nothing by distorting.", "The list is from before parallel spins gained 123 meV per Ce, so its differences hold much of that gain, and aren't couplings of the spins."]}}